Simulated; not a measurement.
{"formula": "CaRu(BO3)2", "space_group": "R-3", "property": "Mössbauer parameters", "of": {"nucleus": "99Ru"}, "method": {"name": "r²SCAN", "program": "dft", "known_error": "In our tests its isomer shifts missed 11 measured ones by 0.06 mm/s on average, of a range of 1.9."}, "notes": ["The parameters are for atoms at rest. Velocities are for the γ ray of 89.4 keV. The coupling is eQVzz, for the excited level's tabulated quadrupole moment Q of +231 mb (Stone, IAEA, INDC(NDS)-0833, 2021).", "The hyperfine field rests on the calculated magnetic order, leaves out its orbital and dipolar parts, which can be as large, and isn't given as a value. In our tests on two oxides, with parallel spins, it was 0.9 and 2.9 times the measured one.", "The isomer shift is against Ru metal, from the density at the nucleus by a straight line that is fitted to the measured shifts of 11 sites. Four of those are complex ions, which we calculated in salts of our own choice. We haven't compared this nucleus's calculated couplings with measured ones.", "The gradients are those of the magnetic state, whose order, uneven filling of the orbitals or slight distortion can give a site a gradient or an asymmetry that the structure's symmetry forbids.", "The gradient at Ru depends on how its open d shell is filled, which spin–orbit coupling, left out here, can change. In our tests on four salts of Fe with nearly degenerate d orbitals, the splittings were mostly 1.6 to 3 times too large.", "The remaining notes are on the crystal's structure and ground state.", "r²SCAN can choose the wrong magnetic order, or give one to a crystal that really has none."], "caution": "The crystal's structure or ground state is in some doubt; see the notes after the results.", "values": {"sites": {"Ru": {"isomer_shift_mm_per_s": -0.3, "quadrupole_coupling_mm_per_s": 1.71, "Vzz_1e21_V_per_m2": 22.1, "asymmetry": 0.16, "Vzz_axis": "at 42° to its shortest bond (to O)", "contact_hyperfine_field_T": null}}}, "structure": {"cell": {"a": 4.806, "c": 15.881}, "sites": [["Ca", "3a", 0, 0, 0], ["Ru", "3b", 0, 0, 0.5], ["B", "6c", 0, 0, 0.2369], ["O", "18f", 0.0333, 0.3013, 0.2403]], "relaxed_in": "r²SCAN", "starting_structure": "a calculated one from the Open Quantum Materials Database"}, "ground_state": {"method": "r²SCAN", "program": "dft", "energy_above_hull_meV_per_atom": 69, "magnetic_order": "antiferromagnetic"}, "notes_on_the_results": {"notes": ["At Ru the calculation gives a contact hyperfine field of size 39.2 T.", "By Löwdin's projections, Ru's d orbitals hold 6.09 electrons, and dxy + dx²−y² − (dxz + dyz)/2 − dz² is +0.67, with z along the axis of Vzz. These counts move charge from anions to cations, so they compare only between sites with like neighbours, and to about 0.03 electron. A positive imbalance makes Vzz more positive, but uneven p orbitals, which aren't counted, often outweigh it.", "The remaining notes are on the crystal's structure and ground state.", "In its magnetic order, a distortion strains the crystal by up to 1.1% and shifts atoms by up to 0.02 Å, which is averaged out in the structure that is given.", "Without a U, the gap in r²SCAN of a compound with moments on an open d shell can be several times too narrow.", "The ground state leaves out spin–orbit coupling, which is strong on Ru, and can change or remove the moments, and with them the order and any gap."]}, "run_times": {"this_property": ["r²SCAN single point with electric field gradients (20 atoms, 256 k-points, spin-polarised): 53 s on 16 vCPUs (AMD EPYC).", "r²SCAN single point (20 atoms, 256 k-points, spin-polarised): 62 s on 16 vCPUs (AMD EPYC).", "Together these used 31 vCPU-minutes."]}}